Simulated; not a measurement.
{"formula": "Sr11Sb10", "space_group": "I4/mmm", "property": "orbital make-up of the electronic states", "method": {"name": "r²SCAN+rVV10, with Löwdin's projections of the states", "program": "our DFT code", "known_error": "In our tests on 61 crystals, our DFT code and VASP agreed within 0.05 eV on a centre and 1 point on a share nine times in ten, but another choice of orbitals often changes a share by 10 to 60% of itself, and typically moves a centre by 0.1 eV, or by 0.3 for an early metal's d and 0.7 for a metal's p."}, "notes": ["Our DFT code projects the states on free atoms' orbitals, made orthogonal by Löwdin's method, and our own script averages over energy, so counts and shares are approximate.", "A shell's centre is the mean energy of the middle 80% of its filled states, over all its element's atoms, and its marks are the means around their 10% and 90% points. Its count includes its share of the bonds, so a formally empty shell has one too.", "Energies are from the Fermi level, and states are counted down to −17 eV. A shell may have gaps between its marks, so its centre is a mean and needn't be a level. Weight in a distant band can pull a mark far out, and the centre too.", "Densities of states are of both spins, and are converged to about 5%, except beside narrow peaks and in dips. Those at the Fermi level are averaged over about 0.1 eV, so beside a steep edge they take in its tail.", "The rest of the states lies in shells that aren't named, such as most elements' outer s, or in no orbital, as between the atoms. Most metals' empty p shells aren't projected on, so their neighbours' counts and shares take in part of that weight.", "The empty d shell of Sr is projected on for the shares, and not for the counts.", "The d shell of Sr is wide enough to take in part of the neighbours' states, so its weight at the Fermi level can be too high.", "These states are calculated without spin–orbit coupling, which would split Sb 5p.", "The remaining notes are on the crystal's structure and ground state.", "A real form can lie above another if it is made at high pressure or temperature. DFT can also misrank two forms, as r²SCAN puts rutile above anatase, and hcp Co above bcc."], "caution": "The crystal's structure or ground state is in some doubt; see the notes after the results.", "values": {"filled_shells": {"Sb 5s": {"electrons_per_atom": 1.8, "centre_eV": -8.62, "lower_mark_eV": -10.0, "upper_mark_eV": -6.4}, "Sb 5p": {"electrons_per_atom": 4.5, "centre_eV": -1.77, "lower_mark_eV": -3.5, "upper_mark_eV": -0.7}}, "states_at_the_fermi_level_per_eV_per_atom": 0.31, "mean_states_per_eV_per_atom_in_ranges_from_the_fermi_level": {"−1.5 to 0 eV": 0.76, "−0.3 to 0 eV": 0.39, "0 to 0.3 eV": 0.18, "0 to 1.5 eV": 0.15}, "shares_at_the_fermi_level_percent": {"Sb 5p": 69, "Sr 4d": 23, "Sb 5s": 4, "the rest": 4}, "states_at_the_fermi_level_per_eV_per_atom_of_its_element": {"Sr 4d": 0.13, "Sb 5s": 0.023, "Sb 5p": 0.45}}, "structure": {"cell": {"a": 12.534, "c": 18.165}, "sites": [["Sr", "4e", 0, 0, 0.3379], ["Sr", "8h", 0.1681, 0.1681, 0], ["Sr", "16n", 0, 0.2518, 0.1886], ["Sr", "16n", 0, 0.3354, 0.3961], ["Sb", "4d", 0, 0.5, 0.25], ["Sb", "4e", 0, 0, 0.1248], ["Sb", "8h", 0.3818, 0.3818, 0], ["Sb", "8i", 0.3512, 0, 0], ["Sb", "16m", 0.2092, 0.2092, 0.3205]], "relaxed_in": "r²SCAN+rVV10", "starting_structure": "a measured one from the Crystallography Open Database"}, "ground_state": {"method": "r²SCAN+rVV10", "program": "our DFT code", "energy_above_hull_meV_per_atom": 14, "magnetic_order": "ferromagnetic", "kind_of_order_is_decided_in_this_method": false}, "notes_on_the_results": {"notes": ["Within 1.5 eV of the Fermi level the density of states, per eV and atom and averaged over about 0.1 eV, is highest (1.24) at −0.95 eV. It stays above half of that from −1.98 to −0.68 eV, which reaches beyond those 1.5 eV. Within 1.5 eV of the Fermi level it is lowest (0.055) at +0.85 eV.", "The remaining notes are on the crystal's structure and ground state.", "Another structure of this formula, one built by analogy with a form of Ba₁₁Sb₁₀, in space group Immm, lies 13 meV per atom below the crystal.", "The magnetic order is undecided, since a rougher run with opposed spins, which are slight within the atomic spheres, ended near or below parallel spins and wasn't followed up. DFT often gives a metal weak moments that the real one lacks, so this one's may not be real."]}, "run_times": {"this_property": ["Our DFT code, r²SCAN+rVV10 single point with density of states, 2 runs (42 atoms, 4×4×4 k-mesh, 8×8×8 k-mesh for the density of states, spin-polarised): 15 min each on 16 vCPUs (AMD EPYC).", "Of these, the runs added for the analysis of the shells (methods run: r²SCAN+rVV10) used 4.0 vCPU-hours.", "Of these, the runs added for the analysis of the Fermi level (methods run: r²SCAN+rVV10) used 4.0 vCPU-hours.", "A calculation may also rest on runs that weren't added for it."]}}